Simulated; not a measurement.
{"formula": "Zr3Te2S4", "space_group": "P3m1", "property": "plasma frequency and Fermi velocity", "method": {"name": "r²SCAN+rVV10", "program": "The DFT code and BoltzTraP2 26.3.1", "known_error": "In our tests on 28 metals, its plasma frequencies missed the measured ones by 13% in the median and were mostly too high, most of all in the magnets Fe and FeSn, at 1.7 and 2.6 times the measured."}, "notes": ["BoltzTraP2 interpolated the bands from 231 irreducible k-points. The sums over the Fermi surface are at 300 K, without spin–orbit coupling. The plasma frequency is Drude's, unscreened. All electrons are taken to have one mean free path λ, which isn't calculated. Correlations that make electrons heavier are left out."], "caution": "Some of these results are doubtful; see the notes after them.", "structure": {"cell": {"a": 3.773, "c": 18.615}, "sites": [["Zr", "1a", 0, 0, 0], ["Zr", "1a", 0, 0, 0.3061], ["Zr", "1a", 0, 0, 0.6511], ["Te", "1b", "1/3", "2/3", 0.4095], ["Te", "1b", "1/3", "2/3", 0.7543], ["S", "1b", "1/3", "2/3", 0.0751], ["S", "1c", "2/3", "1/3", 0.2356], ["S", "1c", "2/3", "1/3", 0.5801], ["S", "1c", "2/3", "1/3", 0.9246]], "relaxed_in": "r²SCAN+rVV10", "starting_structure": "a calculated one, made by putting other elements into a structure from the Materials Project or the Crystallography Open Database and relaxing it with the learned potential PET-OMat"}, "values": {"plasma_frequency_eV": 1.04, "rms_fermi_velocity_1e5_m_per_s": 2.85, "resistivity_times_mean_free_path_1e-16_ohm_m2": 157, "lowest_plasma_frequency_eV": 0.22, "highest_plasma_frequency_eV": 1.27, "resistivity_times_mean_free_path_along_best_axis_1e-16_ohm_m2": 110, "resistivity_times_mean_free_path_along_worst_axis_1e-16_ohm_m2": null}, "ground_state": {"method": "r²SCAN+rVV10", "program": "dft", "energy_above_hull_meV_per_atom": 14, "magnetic_order": "none"}, "notes_on_the_results": {"notes": ["The plasma frequency is 1.27 eV in the ab plane and 0.22 along c, with a root mean square of 1.04. On their own k-mesh, these sums have 0.13 states per eV and atom at the Fermi level.", "The resistivity times λ is 110 × 10⁻¹⁶ Ω m² in the ab plane and 1200 along c, with a harmonic mean of 157. A product of over 999 isn't given as a value, since it is only rough, and the k-mesh's noise can make it far too low.", "In this method it has few carriers, whose number rests on a slight overlap of the bands, so these figures are only rough.", "The remaining notes are on the crystal's structure and ground state.", "The ground state's bands, in r²SCAN+rVV10, touch or overlap only slightly, and that functional can close a real gap.", "Spin–orbit coupling takes the ground state's density of states at the Fermi level from 0.12 to 0.15 per eV per atom."]}, "run_times": {"this_property": ["r²SCAN+rVV10 single point with band energies, 5 runs (9 atoms, 324 k-points): from 9 s (bands at 38 k-points) to 27 s (bands at 320 k-points) on 16 vCPUs (AMD EPYC), summing to 88 s.", "BoltzTraP2, band interpolation and Boltzmann transport, 3 runs (9 atoms, 7 bands): from 5 s (38 irreducible k-points) to 5 s (231 irreducible k-points) on 4 vCPUs (AMD EPYC), summing to 15 s.", "Together these used 24 vCPU-minutes."]}}